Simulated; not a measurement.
{"subject": "A step of wet etching: the Si–H bond of Si(SiH₃)₃–H, attacked in water by HF with H₃O⁺, with 3 further water molecules", "context": "The cluster is a free molecule that stands for one site of silicon, with no lattice to hold it. The etchant is met in acidified HF. Clusters and etchants are crossed systematically, so this needn't be a workable etch, and one step's rate isn't a film's etch rate.", "cluster_smiles": "[SiH3][Si:1]([SiH3])([SiH3])[H:2]", "etchant_smiles": "[FH:3].[OH3+]", "numbered_atoms": "1 is the centre, 2 leaves it, and 3 or an atom like it attacks. Protons on N, O, S and halogens are free to move, so the names are of the starting forms.", "total_charge": 1, "method": {"search": "A learned potential (OrbMol-v2), with a correction for the solvent that we fitted to DFT, searched at random for the complexes, intermediates and saddles, with protons passing directly or by way of the other molecules. It kept only paths on which the named etchant breaks the named bond, though a water may bind the centre too, and which leave the cluster's other bonds whole. So an attack by another of the molecules, on another bond or on a capping group may be faster. Most of that search ran on a quicker network that we taught to copy the potential, which then refined the lowest. All structures are closed shells, so no path by way of radicals, or of the solid's own electrons and holes, was searched.", "structures_and_vibrations": "B3LYP-D4 in PySCF, in a C-PCM continuum of water with SMD's radii (but at least 2 Å for metals), then converged the lowest candidates, followed each saddle downhill to both its ends by relaxations in short steps, and gave the vibrations, by differences of its forces. Its basis is def2-SVP on H to F, and def2-TZVP on heavier atoms without the main groups' f functions, with diffuse functions on N, chalcogens and halogens. Every structure, vibration and energy here is from DFT or beyond. ", "energies": "Final energies are single points by PySCF, in the def2-TZVPD basis with density fitting, in SMD's continuum of water at 25 °C, with SMD18's radii for Br and I and at least 2 Å for each metal. Elements past Kr have def2's scalar-relativistic core potentials, and there is no other relativity, no spin–orbit coupling and no counterpoise correction. The second continuum is C-PCM, with 1.2 times the van der Waals radii (1.32 Å for H, and at least 2.4 Å for metals) and no surface tensions. The values in a vacuum are on the same structures. There most ions with two or more negative charges don't bind their last electrons, which only the basis holds in. CCSD(T) is a composite estimate of its basis limit in a vacuum, with ωB97M-V's solvation energy added: Hartree–Fock in quadruple zeta, MP2's correlation extrapolated from triple and quadruple zeta (both by PySCF), and Psi4's DLPNO-CCSD(T) less its local MP2 in triple zeta, with its normal cut-offs, but for a tight one on pairs and looser ones on triples. The bases are jun-cc-pV(n+d)Z for H, B to F and Al to Cl, cc-pwCVnZ for the d block, and aug-cc-pwCVnZ less its highest diffuse shell for the heavier p block, with core potentials from Cu on. The d block's outer cores and the heavier p block's d shells are correlated, and other cores are frozen. On 14 small reactions of ours, the local approximation was 0.014 eV (0.6% of their mean size) from canonical CCSD(T) on average, and at most 0.04 eV (3%), and bound every complex a little too weakly.", "charges_and_bond_orders": "Charges, Wiberg's bond orders (both in intrinsic atomic orbitals) and frontier levels are ωB97M-V's in SMD. Atoms are numbered by their lines in that point's own structure, and angles are in degrees.", "free_energies": "A free energy adds to each method's energy the zero-point and thermal terms of a rigid rotor and harmonic oscillator, with Grimme's free-rotor entropy for soft modes, at 1 mol/L. Each state is the lowest arrangement that was found for it, with no symmetry number or entropy of conformers, so values are for one bond. Changes of conformer and of hydrogen bonds, the moves of protons away from an intermediate's centre or within the reactants' and products' complexes, and a metal's uptake of water are all taken to be fast.", "barriers_and_rates": "The barrier is the largest rise in free energy along the path, from the separate reactants, their complex, or any intermediate that is reached before that rise's top. B3LYP-D4, with estimated thermal terms, judges which minima off the path are so reached. But where such a minimum seemed deep enough to raise the barrier, and its way in lay within about 30 kJ/mol of that top, ωB97M-V at 25 °C settles it for all methods. Every method's barrier is along the path that is lowest by ωB97M-V, which needn't be its own lowest. Rates are Eyring's, with no tunnelling or recrossing. The continuum is that of pure water at 25 °C at every temperature, which is a rough stand-in for a hot or concentrated bath, and its own entropy is counted in the energy. Bringing molecules together costs a gas's entropy here, so a barrier from the separate reactants probably grows too fast with temperature, by roughly 15 kJ/mol in 100 K, and these rates give no reliable activation energy."}, "known_errors": "These calculations missed their check against measurements, in every method. On 31 measured rates of molecules in water, ωB97M-V's barriers are 13 kJ/mol (17%) off on average, which is over a hundredfold in rate. It orders 49 of 53 clearly different pairs of molecules' rates rightly, but its differences are about as far off as the measured ones are large. Against 19 etch rates of Si, Ge and their compounds, each taken as one site's barrier, it's 27 kJ/mol (30%) off, and orders only 16 of 21 clear pairs rightly, so it doesn't predict selectivities. Its 22 activation energies are 30 kJ/mol (51%) too low on average. No molecule tested an oxidation, fluoride's attack on Si, or any bond of Si or Ge but Si–O, and nothing tested HfO₂, ZrO₂, a low-k film or any III–V compound but AlN. For Si–Si and Si–H bonds, ωB97M-V's barriers are 4 kJ/mol (5%) off on average against five etch rates of silicon, in baths with no oxidant. In our own tests, three new searches in place of the one, with an earlier and less thorough way of following them up, moved 102 barriers by 4 kJ/mol (6%) on average, 13 of them by over 10, and by at most 26. Converging and vibrating the structures again in a triple-zeta basis on every atom moved 21 smaller cases' barriers by 1.2 kJ/mol (1.4%) on average, and by at most 4. The forces leave out the grid's response. Adding it, on a finer grid, moved 34 structures' free energies by 0.3 kJ/mol on average (0.4% of a typical barrier), and by at most 3.", "separate_reactants": {"about": "The zero of every level is the cluster alone at 1 mol/L, and the etchant together with its waters at 1 mol/L, each in the continuum. That leaves out the coming together of HF and H₃O⁺ from a dilute bath, whose free energy is +21 kJ/mol by ωB97M-V at 1 mol/L, from three waters round each.", "cluster": {"centre": "Si2", "centre's_charge": -0.0, "centre's_neighbours": [{"atoms": "Si2–H8", "group": "H, which leaves", "length_ang": 1.491, "bond_order": 0.96, "charge": -0.09}, {"atoms": "Si2–Si1", "group": "SiH₃", "length_ang": 2.346, "bond_order": 1.0, "charge": 0.41, "angle_from_the_leaving_atom": 109}, {"atoms": "Si2–Si3", "group": "SiH₃", "length_ang": 2.346, "bond_order": 1.0, "charge": 0.41, "angle_from_the_leaving_atom": 109}, {"atoms": "Si2–Si4", "group": "SiH₃", "length_ang": 2.346, "bond_order": 1.0, "charge": 0.41, "angle_from_the_leaving_atom": 109}], "highest_filled_eV": -9.767, "lowest_empty_eV": 1.078}, "etchant_with_its_waters": {"molecules": "HF + H₃O⁺ + 3 H₂O", "highest_filled_eV": -12.274, "imaginary_modes_counted_as_real_per_cm": ["30i"]}}, "mechanism": "direct: no adduct of the new group was found to lie on the path", "lowest_path_found": [{"point": "the reactants' complex", "molecules": "Si₄H₁₀ + HF + H₃O⁺ + 3 H₂O", "free_energy_at_25_C_kJ_per_mol": {"ωB97M-V": 33.5, "PBE0-D3(BJ)": 32.0, "r²SCAN-D4": 33.6, "LC-ωPBE-D3(BJ)": 31.5, "ωB97M-V in C-PCM": 40.4}, "energy_without_thermal_terms_by_ωB97M-V_kJ_per_mol": -20.0, "centre": "Si2", "centre's_charge": -0.01, "centre's_neighbours": [{"atoms": "Si2–H5", "group": "H, which leaves", "length_ang": 1.486, "bond_order": 0.96, "charge": -0.1}, {"atoms": "Si2–Si1", "group": "SiH₃", "length_ang": 2.346, "bond_order": 1.0, "charge": 0.41, "angle_from_the_leaving_atom": 110}, {"atoms": "Si2–Si3", "group": "SiH₃", "length_ang": 2.346, "bond_order": 1.0, "charge": 0.42, "angle_from_the_leaving_atom": 109}, {"atoms": "Si2–Si4", "group": "SiH₃", "length_ang": 2.346, "bond_order": 1.0, "charge": 0.41, "angle_from_the_leaving_atom": 109}]}, {"point": "saddle 1", "what": "Between the two ends of its descents, Si2–F6 forms, Si2–H5 breaks, H20 moves from F6 to O10, H26 moves from O9 to H5 and H28 moves from O10 to O8.", "unstable_mode_per_cm": "1001i", "that_mode_mostly_changes": ["H5–H26", "O9–H26"], "free_energy_at_25_C_kJ_per_mol": {"ωB97M-V": 113.8, "PBE0-D3(BJ)": 113.5, "r²SCAN-D4": 105.1, "LC-ωPBE-D3(BJ)": 117.4, "ωB97M-V in C-PCM": 129.3}, "energy_without_thermal_terms_by_ωB97M-V_kJ_per_mol": 58.1, "centre": "Si2", "centre's_charge": 0.33, "centre's_neighbours": [{"atoms": "Si2–H5", "group": "H, which leaves", "length_ang": 1.744, "bond_order": 0.42, "charge": -0.26}, {"atoms": "Si2–Si1", "group": "SiH₃", "length_ang": 2.35, "bond_order": 0.97, "charge": 0.39, "angle_from_the_leaving_atom": 85}, {"atoms": "Si2–Si3", "group": "SiH₃", "length_ang": 2.352, "bond_order": 0.97, "charge": 0.39, "angle_from_the_leaving_atom": 90}, {"atoms": "Si2–Si4", "group": "SiH₃", "length_ang": 2.343, "bond_order": 0.97, "charge": 0.41, "angle_from_the_leaving_atom": 82}, {"atoms": "Si2–F6", "group": "F", "length_ang": 1.84, "bond_order": 0.34, "charge": -0.62, "hydrogen_bonds_accepted": 1, "angle_from_the_leaving_atom": 180}], "other_changing_bonds": [{"atoms": "H5–H26", "length_ang": 1.058, "bond_order": 0.33}, {"atoms": "O8–H28", "length_ang": 1.398, "bond_order": 0.27}, {"atoms": "O9–H26", "length_ang": 1.18, "bond_order": 0.47}, {"atoms": "O10–H28", "length_ang": 1.079, "bond_order": 0.56}]}, {"point": "the products' complex", "molecules": "Si₄H₉F + H₃O⁺ + H₂ + 3 H₂O", "free_energy_at_25_C_kJ_per_mol": {"ωB97M-V": -20.4, "PBE0-D3(BJ)": -8.6, "r²SCAN-D4": -14.6, "LC-ωPBE-D3(BJ)": -12.3, "ωB97M-V in C-PCM": -17.9}, "energy_without_thermal_terms_by_ωB97M-V_kJ_per_mol": -56.4, "centre": "Si2", "centre's_charge": 0.51, "centre's_neighbours": [{"atoms": "Si2–H5", "group": "H₂, which leaves", "length_ang": 4.372, "bond_order": 0, "charge": 0.01}, {"atoms": "Si2–Si1", "group": "SiH₃", "length_ang": 2.353, "bond_order": 0.97, "charge": 0.39}, {"atoms": "Si2–Si3", "group": "SiH₃", "length_ang": 2.355, "bond_order": 0.97, "charge": 0.38}, {"atoms": "Si2–Si4", "group": "SiH₃", "length_ang": 2.352, "bond_order": 0.97, "charge": 0.4}, {"atoms": "Si2–F6", "group": "F", "length_ang": 1.673, "bond_order": 0.56, "charge": -0.57, "hydrogen_bonds_accepted": 1}]}], "barrier": {"at_25_C_kJ_per_mol": {"ωB97M-V": 113.8, "PBE0-D3(BJ)": 113.5, "r²SCAN-D4": 105.1, "LC-ωPBE-D3(BJ)": 117.4, "ωB97M-V in C-PCM": 129.3}, "range_over_the_methods_kJ_per_mol": 24.2, "that_range_as_percent_of_ωB97M-V's_barrier": 21, "by_ωB97M-V_it_runs": "from the separate reactants to saddle 1", "its_parts_by_ωB97M-V_kJ_per_mol": {"energy_in_a_vacuum": 66.2, "the_continuum": -8.2, "zero_point_energy": 1.5, "thermal_enthalpy": 0.9, "minus_T_times_entropy": 53.2}, "the_same_rise_by_the_structures'_B3LYP-D4_kJ_per_mol": 128.6}, "rates": [{"celsius": 25, "barrier_by_ωB97M-V_kJ_per_mol": 113.8, "log10_of_the_rate_per_second_with_1_mol_per_L_of_etchant_with_its_parts_together": {"ωB97M-V": -7.1, "PBE0-D3(BJ)": -7.1, "r²SCAN-D4": -5.6, "LC-ωPBE-D3(BJ)": -7.8, "ωB97M-V in C-PCM": -9.9}}, {"celsius": 80, "barrier_by_ωB97M-V_kJ_per_mol": 123.8, "log10_of_the_rate_per_second_with_1_mol_per_L_of_etchant_with_its_parts_together": {"ωB97M-V": -5.4, "PBE0-D3(BJ)": -5.4, "r²SCAN-D4": -4.2, "LC-ωPBE-D3(BJ)": -6.0, "ωB97M-V in C-PCM": -7.7}}], "net_reaction": {"about": "That bond's reaction with the neutral reagent, between separate molecules in the continuum with no explicit water, each at 1 mol/L but for water, which is pure. Against eight measured equilibria, ωB97M-V's net reactions are 28 kJ/mol (109%) too favourable for the four in which HF replaces a borate's OH, and 6 (47%) off on average for the rest. Against the NBS tables (Wagman et al., J. Phys. Chem. Ref. Data 11, Suppl. 2, 1982), ωB97M-V in SMD hydrates a lone HF 14 kJ/mol (43%) too weakly, and a water 4 kJ/mol (16%) too strongly, which by itself makes the side with HF too high.", "smiles": "F + [SiH3][SiH]([SiH3])[SiH3] >> F[Si]([SiH3])([SiH3])[SiH3] + [H][H]", "free_energy_at_25_C_kJ_per_mol": {"ωB97M-V": -65.8, "PBE0-D3(BJ)": -56.1, "r²SCAN-D4": -70.6, "LC-ωPBE-D3(BJ)": -60.0, "CCSD(T)": -62.2, "ωB97M-V in C-PCM": -70.2}, "energy_without_thermal_terms_by_ωB97M-V_kJ_per_mol": -60.6}, "other_saddles_or_held_points": {"about": "These are the structures' own B3LYP-D4 energies, with no thermal terms, above the reactants' complex. None is on the paths above.", "list": [{"between": ["the products' complex", "an adduct"], "is_a_saddle": true, "energy_kJ_per_mol": 101.0, "changing_bonds_ang": ["Si–H 1.88", "H–H 1.05", "O–H 1.18", "O–H 1.41", "O–H 1.38", "O–H 1.09", "O–H 1.07"]}]}, "starts_in_the_search": 9521, "series": ["Si–H, with H or SiH₃ on the centre, in which what changes is the number of SiH₃ groups on the centre", "Si–H, with OH or SiH₃ on the centre, in which what changes is the number of SiH₃ groups on the centre", "Si–H, with F or SiH₃ on the centre, in which what changes is the number of SiH₃ groups on the centre", "Si–H, with SiH₃ or GeH₃ on the centre, in which what changes is the number of GeH₃ groups on the centre", "M–H with three M′H₃ groups, in which what changes is the elements M and M′", "Si–H, with SiH₃ or OSiH₃ on the centre, in which what changes is the number of OSiH₃ groups on the centre", "Si(SiH₃)₃–H with each etchant"], "structures_ang": {"the separate cluster": ["Si -0.854 -2.035 -0.219", "Si -0.554 0.232 0.304", "Si -0.176 1.452 -1.663", "Si 1.281 0.477 1.745", "H 0.366 -2.557 -0.890", "H -1.093 -2.835 1.012", "H -2.010 -2.222 -1.136", "H -1.780 0.748 0.977", "H 1.048 0.942 -2.337", "H 0.017 2.896 -1.365", "H -1.322 1.314 -2.602", "H 1.491 1.907 2.096", "H 1.077 -0.292 3.001", "H 2.510 -0.028 1.078"], "the reactants' complex": ["Si 2.054 -1.194 1.378", "Si -0.263 -1.087 1.028", "Si -1.199 -3.225 1.267", "Si -1.220 0.389 2.581", "H -0.536 -0.596 -0.348", "F -1.915 0.867 -2.666", "O 0.955 2.407 -0.226", "O 0.154 -0.565 -3.051", "O 2.004 0.519 -1.869", "O -1.683 2.139 -0.686", "H 2.717 -2.028 0.342", "H 2.322 -1.802 2.709", "H 2.660 0.163 1.358", "H -0.938 -3.743 2.636", "H -2.671 -3.187 1.053", "H -0.608 -4.174 0.286", "H -1.034 -0.147 3.956", "H -0.570 1.724 2.510", "H -2.677 0.556 2.337", "H 0.987 -0.074 -2.520", "H -0.715 2.278 -0.487", "H 1.277 3.300 -0.433", "H 1.196 2.261 0.705", "H -0.683 -0.017 -2.903", "H 0.002 -1.435 -2.639", "H 1.660 1.233 -1.269", "H 2.609 0.953 -2.492", "H -2.073 3.022 -0.786", "H -1.813 1.462 -1.769"], "saddle 1": ["Si -1.532 0.527 1.470", "Si -1.097 0.136 -0.805", "Si 0.917 -0.487 -1.851", "Si -2.765 0.900 -2.261", "H -0.619 1.813 -0.854", "F -1.605 -1.631 -0.754", "O 2.449 0.696 1.204", "O 1.470 -1.841 1.943", "O 1.132 2.741 0.186", "O -0.336 -3.136 0.852", "H -2.082 -0.667 2.167", "H -2.534 1.623 1.568", "H -0.318 0.966 2.207", "H 1.586 -1.608 -1.138", "H 1.890 0.628 -1.985", "H 0.589 -0.972 -3.221", "H -2.146 1.477 -3.486", "H -3.705 -0.172 -2.692", "H -3.564 1.975 -1.611", "H -0.870 -2.569 0.204", "H 2.803 0.964 2.070", "H 1.687 1.990 0.580", "H 3.238 0.513 0.665", "H 2.284 -2.370 1.951", "H 1.732 -0.954 1.598", "H 0.215 2.248 -0.369", "H 1.679 3.175 -0.494", "H 0.447 -2.542 1.297", "H -0.943 -3.423 1.559"], "the products' complex": ["Si 2.532 1.885 1.023", "Si 0.403 1.894 0.020", "Si -1.122 0.609 1.272", "Si -0.407 4.064 -0.391", "H -2.396 0.300 -2.934", "F 0.579 1.159 -1.472", "O -1.573 -2.496 -1.201", "O 1.806 -2.375 0.279", "O -0.579 -3.411 1.204", "O 0.679 -1.548 -1.817", "H 3.516 2.624 0.192", "H 2.993 0.482 1.200", "H 2.417 2.534 2.354", "H -1.536 1.425 2.443", "H -0.491 -0.645 1.752", "H -2.316 0.279 0.452", "H -0.520 4.760 0.917", "H 0.532 4.808 -1.268", "H -1.743 4.006 -1.037", "H 1.219 -1.842 -0.967", "H -1.358 -2.844 -0.300", "H -2.322 0.353 -2.178", "H -2.250 -1.814 -1.067", "H 2.124 -1.653 0.845", "H 1.020 -2.756 0.743", "H -0.936 -2.980 1.999", "H -0.630 -4.363 1.385", "H -0.293 -1.888 -1.630", "H 0.654 -0.565 -1.818"]}, "run_times": ["search by a learned potential (OrbMol-v2) plus a model of solvation (29 atoms): 1,065 s on 32 vCPUs (Intel Xeon).", "convergence of saddles, with the descents to their ends, by B3LYP-D4 in C-PCM water, in PySCF, 3 runs (29 atoms): 779 to 1,679 s each on 8 vCPUs (AMD EPYC).", "relaxation of the lowest candidates by B3LYP-D4 in C-PCM water, in PySCF, 2 runs (29 atoms): 546 to 622 s each on 8 vCPUs (AMD EPYC).", "vibrations by B3LYP-D4 in C-PCM water, in PySCF, 5 runs (14 to 29 atoms): 98 to 1,145 s each on 16 vCPUs (AMD EPYC, Intel Xeon).", "search by a learned potential (OrbMol-v2) plus a model of solvation, 3 runs (14 to 15 atoms): 19 to 392 s each on 16 vCPUs (AMD EPYC).", "relaxation of the lowest candidates by B3LYP-D4 in C-PCM water, in PySCF, 5 runs (2 to 15 atoms): 12 to 165 s each on 4 vCPUs (AMD EPYC, Intel Xeon).", "vibrations by B3LYP-D4 in C-PCM water, in PySCF, 3 runs (2 to 15 atoms): 4 to 311 s each on 4 vCPUs (AMD EPYC).", "search by a learned potential (OrbMol-v2) plus a model of solvation, 2 runs (2 atoms): 11 to 13 s each on 4 vCPUs (AMD EPYC).", "def2-TZVPD single points in PySCF, in four functionals in SMD water, and in ωB97M-V also in C-PCM and a vacuum, 8 runs (2 to 29 atoms): 5 to 1,035 s each on 4 vCPUs (AMD EPYC)."]}